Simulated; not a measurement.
{"formula": "BaZnOTe", "space_group": "P6_3mc", "property": "second-order optical susceptibility", "method": {"name": "r²SCAN perturbation theory to third order, for the electrons at low frequency with the ions held, on the structure from r²SCAN+rVV10", "program": "The DFT code, with our own scripts for the figures over directions", "known_error": "In our tests on 17 crystals with gaps over 1.5 eV in r²SCAN, a main entry was typically 15% from the one measured with infrared light and at worst 3 times it, in NaNO₂, and small entries were far rougher."}, "notes": ["The response has local fields but no excitons, and keeps r²SCAN's own gap, which is about 2.6 eV on its k-mesh, though a mesh can miss the band edges.", "d is half of χ⁽²⁾, in Voigt's notation with x along a and z along c. Symmetry, and Kleinman's at low frequency, gives the entries that aren't listed, and all change sign in the inverted crystal.", "A powder's d is Kurtz and Perry's root mean square over orientations, which ignores phase matching. The largest d is a size, without its sign.", "Miller's ratio is the powder's d over the cube of the mean linear susceptibility.", "r²SCAN can make the gap of an oxide of Zn far too narrow and the electrons' response too large, as in our tests it made ZnO's d₃₃ three times what Zu et al. (arXiv:2304.14532) measured.", "The values leave out spin–orbit coupling.", "The remaining notes are on the crystal's structure and ground state.", "The gap in r²SCAN+rVV10 is typically 20 to 30% too narrow, by our tests.", "With spin–orbit coupling a gap in r²SCAN+rVV10 is usually too narrow, so it needn't be nearer the real one than the gap without."], "structure": {"cell": {"a": 4.302, "c": 12.691}, "sites": [["Ba", "2b", "1/3", "2/3", 0], ["Zn", "2a", 0, 0, 0.2037], ["O", "2a", 0, 0, 0.0549], ["Te", "2b", "1/3", "2/3", 0.285]], "relaxed_in": "r²SCAN+rVV10", "starting_structure": "a calculated one, made by putting other elements into a structure from the Materials Project or the Crystallography Open Database and relaxing it with the learned potential PET-OMat"}, "values": {"powder_d_pm_per_V": 2.38, "largest_d_with_pump_and_harmonic_polarised_alike_pm_per_V": 5.84, "light_polarised_for_that_d": "along c", "d_pm_per_V": {"d33": -5.84, "d31": 0.64}, "refractive_indices_for_light_polarised": {"across c": 2.45, "along c": 2.141}, "miller_ratio_pm_per_V": 0.026}, "ground_state": {"method": "r²SCAN+rVV10", "program": "dft", "energy_above_hull_meV_per_atom": 34, "magnetic_order": "none"}, "run_times": {"this_property": ["r²SCAN DFPT Raman tensors and χ⁽²⁾ with their ground state (8 atoms, 72 k-points, 484-point k-mesh for the density and further k-points of its own for the field's response): 2.4 min on 16 vCPUs (AMD EPYC)."]}}